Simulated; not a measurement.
{"formula": "Sr3Ca2P3", "space_group": "P6_3/mcm", "property": "orbital make-up of the electronic states", "method": {"name": "r²SCAN+rVV10, with Löwdin's projections of the states", "program": "our DFT code", "known_error": "In our tests on 61 crystals, our DFT code and VASP agreed within 0.05 eV on a centre and 1 point on a share nine times in ten, but another choice of orbitals often changes a share by 10 to 60% of itself, and typically moves a centre by 0.1 eV, or by 0.3 for an early metal's d and 0.7 for a metal's p."}, "notes": ["Our DFT code projects the states on free atoms' orbitals, made orthogonal by Löwdin's method, and our own script averages over energy, so counts and shares are approximate.", "A shell's centre is the mean energy of the middle 80% of its filled states, over all its element's atoms, and its marks are the means around their 10% and 90% points. Its count includes its share of the bonds, so a formally empty shell has one too.", "Energies are from the valence-band top, and states are counted down to −17 eV. A shell may have gaps between its marks, so its centre is a mean and needn't be a level. Weight in a distant band can pull a mark far out, and the centre too.", "The shares of the highest filled and the lowest empty state are means over any states that are degenerate with them. Those within 0.3 eV can differ, since a flatter band nearby can outweigh that state.", "The rest of the states lies in shells that aren't named, such as most elements' outer s, or in no orbital, as between the atoms. Most metals' empty p shells aren't projected on, so their neighbours' counts and shares take in part of that weight.", "The empty d shells of Sr and Ca are projected on for the shares, and not for the counts.", "The d shells of Sr and Ca are wide enough to take in part of the neighbours' states, so their weight in the filled states can be too high.", "The remaining notes are on the crystal's structure and ground state.", "r²SCAN+rVV10 can choose the wrong magnetic order, or give one to a crystal that really has none."], "structure": {"cell": {"a": 8.629, "c": 6.759}, "sites": [["Sr", "6g", 0.2573, 0, 0.25], ["Ca", "4d", "1/3", "2/3", 0], ["P", "6g", 0.607, 0, 0.25]], "relaxed_in": "r²SCAN+rVV10", "starting_structure": "a calculated one from the Alexandria database"}, "values": {"filled_shells": {"P 3p": {"electrons_per_atom": 4.9, "centre_eV": -2.14, "lower_mark_eV": -3.2, "upper_mark_eV": -1.3}}, "shares_within_0.3_eV_of_the_valence_band_top_percent": {"Sr 4d": 63, "P 3p": 17, "Ca 3d": 3, "the rest": 17}, "shares_within_0.3_eV_of_the_conduction_band_bottom_percent": {"Sr 4d": 51, "Ca 3d": 16, "P 3p": 7, "the rest": 26}, "shares_of_the_highest_filled_state_percent": {"Sr 4d": 63, "P 3p": 17, "Ca 3d": 3, "the rest": 16}, "shares_of_the_lowest_empty_state_percent": {"Sr 4d": 54, "Ca 3d": 13, "P 3p": 4, "the rest": 28}}, "ground_state": {"method": "r²SCAN+rVV10", "program": "our DFT code", "energy_above_hull_meV_per_atom": 31, "magnetic_order": "antiferromagnetic"}, "notes_on_the_results": {"notes": ["The remaining notes are on the crystal's structure and ground state.", "Each spin is spread over several atoms or lies between them. The spin density's absolute value adds up to 0.88 μB per formula unit, and the moments within atomic spheres, without their signs, to 0.10. The state that counts as parallel spins has a net moment of 1.00 μB per formula unit."]}, "run_times": {"this_property": ["Our DFT code, r²SCAN+rVV10 single point with density of states, 2 runs (32 atoms, 4×4×4 k-mesh, 8×8×8 k-mesh for the density of states, spin-polarised): 17 to 26 min each on 16 vCPUs (Intel Xeon).", "Of these, the runs added for the analysis of the shells (methods run: r²SCAN+rVV10) used 7.0 vCPU-hours.", "Of these, the runs added for the analysis of the band edges (methods run: r²SCAN+rVV10) used 4.4 vCPU-hours.", "A calculation may also rest on runs that weren't added for it."]}}